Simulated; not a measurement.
{"formula": "Sr5Cr3O12F", "space_group": "P2_1", "property": "orbital make-up of the electronic states", "method": {"name": "r²SCAN+U (U = 1 eV on Cr), with Löwdin's projections of the states", "program": "our DFT code", "known_error": "In our tests on eleven compounds of Cr to Ni, VASP's U, which acts on other orbitals than our DFT code's, gave the d states 1 to 9 points more of the valence edge, in one made the lowest empty state another band's, and moved the d states' centre up by up to 0.4 eV and the anion's p down by up to 0.6 in the five where those were compared, while another choice of orbitals often changes a share by 10 to 60% of itself."}, "notes": ["Our DFT code projects the states on free atoms' orbitals, made orthogonal by Löwdin's method, and our own script averages over energy, so counts and shares are approximate.", "A shell's centre is the mean energy of the middle 80% of its filled states, over all its element's atoms, and its marks are the means around their 10% and 90% points. Its count includes its share of the bonds, so a formally empty shell has one too.", "What a shell has below the lowest energy that is counted, as in the 2s bands of N, O and F, is left out, so its count can be short.", "Energies are from the valence-band top, and states are counted down to −12 eV. A shell may have gaps between its marks, so its centre is a mean and needn't be a level. Weight in a distant band can pull a mark far out, and the centre too.", "The U lowers the filled states of the shell that it acts on and raises the empty ones, so these figures depend on its size.", "The shares of the highest filled and the lowest empty state are means over any states that are degenerate with them. Those within 0.3 eV can differ, since a flatter band nearby can outweigh that state.", "The rest of the states lies in shells that aren't named, such as most elements' outer s, or in no orbital, as between the atoms. Most metals' empty p shells aren't projected on, so their neighbours' counts and shares take in part of that weight.", "The empty d shell of Sr is projected on for the shares, and not for the counts.", "The d shell of Sr is wide enough to take in part of the neighbours' states, so its weight in the filled states can be too high.", "The remaining notes are on the crystal's structure and ground state.", "r²SCAN+U can choose the wrong magnetic order, or give one to a crystal that really has none.", "With a U, an order of the d orbitals can distort a crystal far more than it really does."], "caution": "The crystal's structure or ground state is in some doubt; see the notes after the results.", "values": {"filled_shells": {"Cr 3d": {"electrons_per_atom": 3.9, "centre_eV": -5.01, "lower_mark_eV": -5.8, "upper_mark_eV": -1.5}, "O 2p": {"electrons_per_atom": 5.0, "centre_eV": -3.99, "lower_mark_eV": -5.5, "upper_mark_eV": -2.6}, "F 2p": {"electrons_per_atom": 5.8, "centre_eV": -4.7, "lower_mark_eV": -5.0, "upper_mark_eV": -4.3}}, "shares_within_0.3_eV_of_the_valence_band_top_percent": {"Cr 3d": 48, "O 2p": 44, "Sr 4d": 4, "the rest": 4}, "shares_within_0.3_eV_of_the_conduction_band_bottom_percent": {"Cr 3d": 57, "O 2p": 35, "Sr 4d": 4, "the rest": 5}, "shares_of_the_highest_filled_state_percent": {"O 2p": 47, "Cr 3d": 47, "Sr 4d": 2, "the rest": 4}, "shares_of_the_lowest_empty_state_percent": {"Cr 3d": 59, "O 2p": 30, "Sr 4d": 4, "the rest": 7}, "other_spins_edge_below_the_valence_band_top_eV": 2.37, "other_spins_edge_above_the_conduction_band_bottom_eV": 0.88, "top_and_bottom_have_opposite_spins": false}, "structure": {"cell": {"a": 9.952, "b": 7.437, "c": 9.953, "beta": 119.99}, "sites": [["Sr", "2a", 0.0095, 0, 0.2598], ["Sr", "2a", 0.2407, 0.9968, 0.75], ["Sr", "2a", 0.2496, 0.4976, 0.5096], ["Sr", "2a", 0.3331, 0.749, 0.1686], ["Sr", "2a", 0.3337, 0.249, 0.1654], ["Cr", "2a", 0.0304, 0.5003, 0.1309], ["Cr", "2a", 0.3689, 0.4964, 0.8992], ["Cr", "2a", 0.3996, 0.9969, 0.5305], ["O", "2a", 0.0891, 0.3171, 0.2475], ["O", "2a", 0.0942, 0.6829, 0.2478], ["O", "2a", 0.1282, 0.5014, 0.0312], ["O", "2a", 0.1662, 0.9958, 0.9793], ["O", "2a", 0.2507, 0.6781, 0.8367], ["O", "2a", 0.2535, 0.3128, 0.8497], ["O", "2a", 0.3131, 0.0011, 0.3339], ["O", "2a", 0.34, 0.1792, 0.5887], ["O", "2a", 0.3483, 0.8134, 0.5947], ["O", "2a", 0.403, 0.4975, 0.3722], ["O", "2a", 0.4685, 0.5004, 0.0966], ["O", "2a", 0.4796, 0.4977, 0.8133], ["F", "2a", 0.0004, 0.9926, 0.5002]], "relaxed_in": "r²SCAN+U (U = 1 eV on Cr)", "starting_structure": "a calculated one from the Materials Project"}, "ground_state": {"method": "r²SCAN+U", "program": "our DFT code", "energy_above_hull_meV_per_atom": 0, "magnetic_order": "ferromagnetic", "kind_of_order_is_decided_in_this_method": false}, "notes_on_the_results": {"notes": ["The remaining notes are on the crystal's structure and ground state.", "The crystal's structure is within 0.1 Å of space group P6_3.", "The crystal's relaxation began in space group P6_3/m with 42 atoms in the primitive cell, and didn't keep that symmetry.", "The magnetic order is undecided, since the lowest states are too close to rank with confidence.", "The gap depends on the order: in r²SCAN+U and on the same k-points, another state, with opposed spins and no net moment, has a gap that is 0.07 eV wider.", "The electrons with a U may settle in several states, and this is the lowest that a search found in this cell.", "In our tests on oxides of tetravalent or pentavalent Cr, so narrow a gap in r²SCAN with a U was typically a quarter of HSE06's. So it may be several times too narrow, though the only one that we could set against measurement was too wide."]}, "run_times": {"this_property": ["Our DFT code, r²SCAN+U single point with density of states, 2 runs (42 atoms, 4×4×4 k-mesh, 392-point k-mesh for the density of states, spin-polarised): 13 min each on 16 vCPUs (AMD EPYC).", "Of these, the runs added for the analysis of the shells (methods run: r²SCAN+U) used 3.4 vCPU-hours.", "Of these, the runs added for the analysis of the band edges (methods run: r²SCAN+U) used 3.6 vCPU-hours.", "A calculation may also rest on runs that weren't added for it."]}}